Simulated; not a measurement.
{"formula": "Dy3Co2Ge4", "space_group": "C2/m", "property": "plasma frequency and Fermi velocity", "method": {"name": "r²SCAN", "program": "Our DFT code and BoltzTraP2 26.3.1", "known_error": "In our tests on 28 metals, its plasma frequencies missed the measured ones by 13% in the median and were mostly too high, most of all in the magnets Fe and FeSn, at 1.7 and 2.6 times the measured."}, "notes": ["BoltzTraP2 interpolated the bands from 2578 irreducible k-points. The sums over the Fermi surface are at 300 K, without spin–orbit coupling, averaged over magnetic domains. The plasma frequency is Drude's, unscreened. All electrons are taken to have one mean free path λ, which isn't calculated. Correlations that make electrons heavier are left out.", "These are the figures of the magnetic order that is given, and can change much with that order.", "The remaining notes are on the crystal's structure and ground state.", "Dy is calculated as trivalent, with its 4f electrons held in the core, so their moment and levels are left out. Its PAW file is pslibrary's, regenerated with an added f projector that was set by agreement with VASP.", "r²SCAN puts the magnetic metals Cr, Fe and Co too low in energy beside many of their compounds, so one that has been made can seem unstable, most of all where that element is among its competing phases.", "r²SCAN can give a metal moments that are too large, or that the real one lacks, and can choose the wrong order."], "values": {"plasma_frequency_eV": 2.19, "rms_fermi_velocity_1e5_m_per_s": 2.75, "resistivity_times_mean_free_path_1e-16_ohm_m2": 30.8, "lowest_plasma_frequency_eV": 1.7, "highest_plasma_frequency_eV": 2.55, "resistivity_times_mean_free_path_along_best_axis_1e-16_ohm_m2": 23.9, "resistivity_times_mean_free_path_along_worst_axis_1e-16_ohm_m2": 47.2}, "structure": {"cell": {"a": 10.585, "b": 4.15, "c": 8.023, "beta": 107.91}, "sites": [["Dy", "2a", 0, 0, 0], ["Dy", "4i", 0.3746, 0, 0.3088], ["Co", "4i", 0.3109, 0, 0.6335], ["Ge", "4i", 0.0968, 0, 0.4], ["Ge", "4i", 0.2902, 0, 0.9211]], "relaxed_in": "r²SCAN", "starting_structure": "a calculated one from the Materials Project"}, "ground_state": {"method": "r²SCAN", "program": "our DFT code", "energy_above_hull_meV_per_atom": 12, "magnetic_order_without_4f_moments": "antiferromagnetic"}, "notes_on_the_results": {"notes": ["The plasma frequency is 2.55 eV at 18° from a, 2.24 along b and 1.70 at 18° from the normal to the ab plane, with a root mean square of 2.19. On their own k-mesh, these sums have 0.45 states per eV and atom at the Fermi level.", "The resistivity times λ is 23.9 × 10⁻¹⁶ Ω m² at 16° from a, 29.0 along b and 47.2 at 16° from the normal to the ab plane, with a harmonic mean of 30.8."]}, "run_times": {"this_property": ["Our DFT code, r²SCAN single point with band energies, 12 runs (18 atoms, 288 k-points, spin-polarised): from 84 s (bands at 122 k-points) to 2.7 min (bands at 482 k-points) on 16 vCPUs (AMD EPYC), summing to 25 min.", "BoltzTraP2, band interpolation and Boltzmann transport, 4 runs (18 atoms, 14 bands): from 3 s (122 irreducible k-points) to 34 s (2,578 irreducible k-points) on 4 vCPUs (Intel Xeon), summing to 47 s.", "Together these used 6.8 vCPU-hours."]}}